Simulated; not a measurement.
{"formula": "LiNiPO4", "space_group": "Pnma", "property": "the optical frequencies, with the atoms that move in each", "method": {"name": "lattice dynamics at Γ, starting from the crystal as relaxed in r²SCAN", "program": "our DFT code", "run_in": "r²SCAN", "as_run": ["Our DFT code calculated the vibrations at Γ from displacements in r²SCAN, for the relaxed crystal, in its magnetic order."], "in_general": "The harmonic frequencies at the zone centre of the primitive cell are calculated in the ground state's own method and magnetic order, for a metal or an insulator. They leave out the longitudinal shift, anharmonicity and the rest of the zone, so they can't show that a crystal is stable. Against 15 or more crystals' measurements, r²SCAN's and HSE06's highest frequency was typically 2 or 3% off, more if soft. Our DFT code gives the force constants, or VASP the forces on displaced atoms, from which our own scripts take them. The scripts impose the crystal's symmetry and the acoustic sum rule, and find the modes."}, "notes": ["Our DFT code calculated the vibrations at Γ from displacements in r²SCAN, for the relaxed crystal, in its magnetic order."], "values": {"lowest_optical_vibration_at_Γ_in_cm⁻¹": 115, "highest_vibration_at_Γ_without_the_longitudinal_shift_in_cm⁻¹": 1134}, "structure": {"cell": {"a": 10.007, "b": 5.843, "c": 4.668}, "sites": [["Li", "4a", 0, 0, 0], ["Ni", "4c", 0.2256, 0.25, 0.4835], ["P", "4c", 0.4063, 0.25, 0.9179], ["O", "4c", 0.0497, 0.25, 0.7024], ["O", "4c", 0.4017, 0.25, 0.2439], ["O", "8d", 0.1655, 0.5413, 0.2763]], "relaxed_in": "r²SCAN", "starting_structure": "a measured one from the Crystallography Open Database"}, "notes_on_the_results": {"notes": ["Optical vibrations at Γ in cm⁻¹, each with the element that has the largest share of its kinetic energy: 115 (54% Ni), 121 (60% Ni), 128 (43% O), 163 (54% O), 171 (70% Ni), 176 (63% Ni), 182 (44% O), 183 (70% O), 192 (44% O), 194 (81% Ni), 197 (85% O), 199 (60% Ni), 200 (57% Li), 203 (92% Ni), 218 (65% Li), 226 (40% O), 228 (51% Li), 243 (44% O), 245 (49% Li), 248 (83% Li), 254 (50% O), 254 (59% O), 256 (64% O), 256 (80% O), 259 (33% Li), 261 (55% O), 270 (53% Li), 285 (41% O), 294 (62% O), 306 (35% Ni), 307 (93% O), 307 (71% Li), 309 (54% Ni), 322 (93% O), 323 (48% Li), 324 (91% O), 327 (79% O), 349 (84% O), 353 (91% O), 360 (50% O), 369 (51% Li), 419 (98% O), 436 (97% O), 443 (62% Li), 443 (50% Li), 452 (66% O), 459 (95% O), 459 (74% O), 465 (98% O), 493 (86% O), 495 (79% Li), 511 (67% Li), 514 (97% O), 533 (65% O), 535 (62% O), 563 (65% O), 568 (79% O), 568 (78% O), 579 (82% O), 580 (82% O), 586 (79% O), 627 (77% O), 631 (65% O), 643 (79% O), 644 (67% O), 928 (98% O), 929 (99% O), 934 (98% O), 934 (98% O), 938 (60% O), 945 (58% O), 961 (58% O), 969 (57% O), 1001 (59% O), 1010 (58% O), 1018 (61% O), 1068 (58% O), 1069 (56% O), 1083 (58% O), 1093 (55% O), 1134 (56% O). In a polar crystal these are the transverse frequencies.", "Each element's frequency in cm⁻¹, if one of its atoms moved in every primitive cell, all in step, with the other atoms held, as a root mean square over sites and directions: Li 365, Ni 230, P 731 and O 594. The root mean square of all the frequencies at Γ, with the three acoustic ones as zero, is 552 cm⁻¹."]}, "run_times": {"this_calculation": ["Our DFT code, r²SCAN finite-difference Γ-point phonons with their ground state (28 atoms, 36 k-points, spin-polarised): 33 min on 16 vCPUs (Intel Xeon)."]}}